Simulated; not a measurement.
{"formula": "C5H11O6P", "space_group": "P-1", "property": "relaxed structure and formation energy", "method": {"name": "r²SCAN+rVV10", "program": "dft", "known_error": "On molecular and organic crystals with hydrogen in our tests, none with a Hubbard U, it put 14 formation energies 0.1 eV per atom below their measured enthalpies, and made volumes 5% too small, on average. Its competing phases and elements may have used any of our builds. Put on one zero, their energies agreed within 0.13 meV per atom in nine of ten, but about one magnetic run in fifty ended in another state."}, "notes": ["The hull is built from a list of measured and predicted phases of these elements, in the same method. Most of those were relaxed by a learned potential and then loosely by DFT, which in a few left the potential's cell as it was.", "The formation energy leaves out zero-point energy, which matters with so much hydrogen.", "The cohesive energy is relative to free atoms, and not to free molecules.", "An organic compound can lie far above the hull and still keep, since its bonds change only over high barriers.", "The groups are judged by their atoms' distances, and leave out bonds to metals.", "A label such as C1 counts that element's sites, in the structure's order.", "The formation energy is relative to graphite, H₂ molecules, black P (measured enthalpies usually start from red P or else from white P, which lies higher) and O₂ molecules.", "Our list of phases has no other structure of this formula, so none was compared.", "In a crystal of molecules, the gap in r²SCAN+rVV10 was typically 35 to 45% narrower than by G₀W₀ in our tests."], "structure": {"cell": {"a": 6.725, "b": 6.943, "c": 8.868, "alpha": 89.44, "beta": 77.58, "gamma": 80.36}, "sites": [["C", "2i", 0.0417, 0.3705, 0.248], ["C", "2i", 0.0508, 0.2172, 0.3725], ["C", "2i", 0.181, 0.5272, 0.7406], ["C", "2i", 0.2126, 0.6444, 0.1719], ["C", "2i", 0.3027, 0.167, 0.0641], ["H", "2i", 0.005, 0.7117, 0.5133], ["H", "2i", 0.0746, 0.7469, 0.1608], ["H", "2i", 0.1905, 0.4298, 0.8365], ["H", "2i", 0.2079, 0.1396, 0.3622], ["H", "2i", 0.2397, 0.4479, 0.63], ["H", "2i", 0.2887, 0.5776, 0.0588], ["H", "2i", 0.295, 0.0277, 0.1215], ["H", "2i", 0.3175, 0.7221, 0.2152], ["H", "2i", 0.3408, 0.1395, 0.9399], ["H", "2i", 0.4208, 0.2356, 0.0996], ["H", "2i", 0.4852, 0.8532, 0.4072], ["P", "2i", 0.3097, 0.8474, 0.6434], ["O", "2i", 0.0743, 0.9268, 0.6474], ["O", "2i", 0.1061, 0.2916, 0.0974], ["O", "2i", 0.1663, 0.4996, 0.2837], ["O", "2i", 0.3122, 0.6699, 0.7544], ["O", "2i", 0.4067, 0.0043, 0.6946], ["O", "2i", 0.4121, 0.759, 0.4792]], "relaxed_in": "r²SCAN+rVV10", "before_relaxation": {"source": "a measured one from the Crystallography Open Database", "space_group": "P-1", "cell": {"a": 6.859, "b": 7.114, "c": 8.939, "alpha": 89.13, "beta": 76, "gamma": 81.18}, "sites": [["C", "2i", 0.0375, 0.3693, 0.2487], ["C", "2i", 0.0416, 0.2202, 0.3728], ["C", "2i", 0.1804, 0.5344, 0.7407], ["C", "2i", 0.1996, 0.6456, 0.1776], ["C", "2i", 0.3014, 0.1754, 0.0646], ["H", "2i", 0.0119, 0.718, 0.5238], ["H", "2i", 0.072, 0.726, 0.1724], ["H", "2i", 0.1818, 0.4418, 0.8244], ["H", "2i", 0.1834, 0.1586, 0.3651], ["H", "2i", 0.2346, 0.4642, 0.6409], ["H", "2i", 0.2676, 0.5891, 0.0754], ["H", "2i", 0.2884, 0.0535, 0.1157], ["H", "2i", 0.2883, 0.723, 0.2112], ["H", "2i", 0.35, 0.1532, 0.953], ["H", "2i", 0.3985, 0.2379, 0.1024], ["H", "2i", 0.4738, 0.8463, 0.4267], ["P", "2i", 0.3105, 0.8478, 0.6435], ["O", "2i", 0.0814, 0.9218, 0.6466], ["O", "2i", 0.1073, 0.2947, 0.0979], ["O", "2i", 0.157, 0.4976, 0.2852], ["O", "2i", 0.3083, 0.6755, 0.7539], ["O", "2i", 0.4041, 0.0003, 0.6947], ["O", "2i", 0.4155, 0.7638, 0.4804]]}}, "values": {"formation_energy_eV_per_atom": -0.706, "energy_above_hull_meV_per_atom": 203, "cohesive_energy_eV_per_atom": 4.4, "band_gap_eV": 5.84, "gap_is_direct": false, "least_direct_gap_eV": 6.05, "density_g_per_cm3": 1.65, "volume_Å3_per_atom": 8.66, "magnetic_order": "none", "covalent_groups_of_non_metals_per_formula_unit": {"C5H11O6P": 1}, "dimensions_of_bonding": 0, "is_polar": false, "nearest_neighbours_Å": {"H–O": 1.02, "C–H": 1.09, "C–O": 1.4, "P–O": 1.48}, "neighbours": {"C1": "2 O at 1.40 and 1.41 Å and 2 C at 1.53 Å", "C2 and C3": "2 H at 1.09 Å (110 to 111° apart), 1 O at 1.44 to 1.45 Å and 1 C at 1.53 Å (O–C–C 110°)", "C4 and C5": "3 H at 1.09 Å and 1 O at 1.43 Å", "H1, H2, H3, H4, H5, H6, H7, H8, H9 and H10": "1 C at 1.09 Å", "H11": "1 O at 1.02 Å, facing 1 O at 1.50 Å (O–H···O 178°)", "P": "4 O at 1.48 to 1.58 Å", "O1 and O4": "1 C at 1.44 to 1.45 Å and 1 P at 1.57 to 1.58 Å (C–O–P 116 to 118°)", "O2 and O3": "2 C at 1.40 to 1.43 Å (116° apart)", "O5": "1 P at 1.48 Å", "O6": "1 H at 1.02 Å and 1 P at 1.55 Å"}, "lowest_mixture_of_other_formulas": [{"formula": "(H3PO4)2·H2O", "space_group": "P2_1/c", "share_of_atoms": 0.413, "formation_energy_eV_per_atom": -1.559, "structure_is_from": "the Materials Project"}, {"formula": "CH4", "space_group": "I-43m", "share_of_atoms": 0.217, "formation_energy_eV_per_atom": -0.258, "structure_is_from": "the Materials Project"}, {"formula": "H2O", "space_group": "R-3", "share_of_atoms": 0.196, "formation_energy_eV_per_atom": -1.067, "structure_is_from": "the Materials Project"}, {"formula": "C", "share_of_atoms": 0.174}], "energy_above_that_mixture_meV_per_atom": 203}, "measured": ["Measured at 100 K: a = 6.859 Å, b = 7.114 Å, c = 8.939 Å, α = 89.13°, β = 76.00° and γ = 81.18° (Acta Crystallographica C, 2011; COD 2018072). The relaxed volume is 4.7% smaller. In the measured cell, the relaxed fractional coordinates put every atom but H within 0.10 Å of its measured place, and every H within 0.22 Å. A measured place of H is often rough, above all where it was found with X-rays, which hardly see H and put it too near the atom that it is bonded to.", "Measured: volume 9.09 Å³/atom (100 K, diffraction)."], "notes_on_the_results": {"notes": ["DFT reaches this structure both by itself and after a learned potential has taken the relaxation's first steps. No distortion of lower symmetry was looked for, except any that an order of spins or orbitals brings, so the crystal may be unstable against one.", "The strongest bonds, judged by their lengths, form separate C₅H₁₁PO₆ groups, and the shortest contact between those is H–O at 1.50 Å. Between atoms other than H it is O–O at 2.53 Å.", "The relaxed crystal is itself among the listed phases, and the Materials Project or the COD lists a sample in its space group.", "No moments survive from a start with parallel spins.", "The band gap is indirect, from the zone-boundary point k = (0.5, 0, 0.5) to Γ. The least direct gap lies at a point near k = (0.2, 0.03, 0.19). Here k is in the reciprocal axes of the conventional cell."]}, "run_times": {"relaxation_and_ground_state": ["The learned potential PET-MAD, first guess at the structure, which DFT may not use (46 atoms): 42 s on 4 vCPUs (AMD EPYC).", "r²SCAN+rVV10 single point, 2 runs (46 atoms, 24 k-points, spin-polarised): 11 to 12 s each on 16 vCPUs (AMD EPYC).", "r²SCAN+rVV10 relaxation, 5 runs (46 atoms): from 7 s (24 k-points, 2 steps) to 27 s (24 k-points, 15 steps) on 16 vCPUs (AMD EPYC), summing to 88 s.", "r²SCAN+rVV10 single point with band energies, 3 runs (46 atoms, 24 k-points): from 9 s (bands at 15 k-points) to 19 s (bands at 107 k-points) on 16 vCPUs (AMD EPYC), summing to 38 s.", "Together these used 43 vCPU-minutes."]}}